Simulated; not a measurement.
{"formula": "FeNbTe3", "space_group": "P2_1/m", "property": "band gap and magnetic moments under pressure", "method": {"name": "r²SCAN+rVV10, from cells of slightly less and more volume with the shape and atoms relaxed, at 0 K", "program": "dft", "known_error": "In our tests of r²SCAN on nine mostly stiff crystals without moments, the gap's dE/d ln V was on average 1.0 eV from the measured one and its dE/dP 7 meV per GPa, though a soft crystal's error per GPa can be many times that, and those tests say nothing of a magnet's slopes."}, "notes": ["Its molecules, chains or layers are only weakly bound to one another, so the modulus, and any slope per GPa, is rough.", "The slopes leave out spin–orbit coupling, which can change them.", "The remaining notes are on the crystal's structure and ground state.", "r²SCAN's large moments can open a gap in a chalcogenide or pnictide of Fe, Co or Ni that is really a metal, as FeSe is, though a real gap may also be over twice as wide.", "r²SCAN+rVV10 can choose the wrong magnetic order, or give one to a crystal that really has none."], "structure": {"cell": {"a": 7.615, "b": 3.689, "c": 10.475, "beta": 114.43}, "sites": [["Fe", "2e", 0.0354, 0.25, 0.4036], ["Nb", "2e", 0.9625, 0.25, 0.8028], ["Te", "2e", 0.2291, 0.25, 0.6777], ["Te", "2e", 0.3239, 0.25, 0.3401], ["Te", "2e", 0.7813, 0.25, 0.9977]], "relaxed_in": "r²SCAN+rVV10", "starting_structure": "a calculated one, made by putting other elements into a structure from the Materials Project or the Crystallography Open Database and relaxing it with the learned potential PET-OMat"}, "values": {"gap_slope_with_pressure_meV_per_GPa": -46.5, "gap_slope_with_log_volume_eV": 1.15, "least_direct_gap_slope_with_log_volume_eV": 1.43, "log_moment_slope_with_log_volume": 0.63, "hydrostatic_bulk_modulus_GPa": 24.8}, "ground_state": {"method": "r²SCAN+rVV10", "program": "dft", "energy_above_hull_meV_per_atom": 6, "band_gap_eV": 0.08, "band_gap_with_spin_orbit_eV": 0.07, "magnetic_order": "antiferromagnetic"}, "notes_on_the_results": {"notes": ["With 1% less and more volume (steps of 0.01 in ln V), and the shape and atoms relaxed, in the same magnetic order, the pressure changes by +0.26 and −0.24 GPa, which is a bulk modulus of 24.8 GPa. Each 1% of volume changes a by 0.55%, b by 0.20% and c by 0.17%, and the angles too.", "The r²SCAN+rVV10 gap changes by −11 meV when squeezed and by +12 meV when stretched, so dE/d ln V is 1.15 eV and dE/dP is −46.5 meV per GPa.", "The least direct gap changes by −14 meV when squeezed and by +14 meV when stretched, so its dE/d ln V is 1.43 eV and its dE/dP is −57.5 meV per GPa.", "The integral of the spin density's size, which is 0.79 μB per atom, changes by −0.64% when squeezed and by +0.61% when stretched, so d ln m/d ln V is 0.63."]}, "run_times": {"this_property": ["r²SCAN+rVV10 relaxation in a fixed cell, 9 runs (10 atoms, 144 k-points, spin-polarised): from 30 s (1 step) to 71 s (6 steps) on 16 vCPUs (AMD EPYC), summing to 7.6 min.", "r²SCAN+rVV10 single point with band energies, 3 runs (10 atoms, 144 k-points, spin-polarised): from 40 s (bands at 165 k-points) to 52 s (bands at 255 k-points) on 16 vCPUs (AMD EPYC), summing to 2.3 min.", "Together these used 2.6 vCPU-hours."]}}